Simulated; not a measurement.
{"fragment": "Si2Cl6", "formula": "Si2Cl6", "covered_by": "C6H6*, 3 in the cell, or 1.7 a nm²", "abbreviations": {"C6H6": "benzene, C6H6"}, "face": "C54-TiSi₂(111)", "about": "Part of a network of reactions for the thermal atomic layer deposition of TiSi2 on itself. The slab was cut from the crystal at rev-vdW-DF2's lattice (a = 4.805, b = 8.267, c = 8.541 Å), and is 6.9 Å thick, with its lowest 42% of atoms held and Si outermost. In rev-vdW-DF2 it had the lowest surface energy of 26 endings of 9 low-index faces that aren't polar, each in its smallest cell, at chemical potentials midway between those of the film's equilibria with its two neighbouring solids. In rev-vdW-DF2's tests of this slab with Cl, CO and an adatom, a finer k-mesh than the energies' moved an energy of adsorption by up to 0.01 eV (1.1%), a wider cell (where the site was the same) by 0.006 eV (0.5%), and more held layers by 0.04 eV (3.5%), where the percentages are of those energies' mean size. The film is taken to be this form of the crystal, though it may grow in another, or be amorphous.", "method": "Plane-wave PAW DFT in our DFT code. rev-vdW-DF2 made the structures and vibrations, from starts that learned potentials proposed, and r²SCAN+rVV10, optB88-vdW and RPBE are single points on those structures. optB88-vdW is close kin to rev-vdW-DF2, so their agreement shows little. RPBE has no dispersion, so it binds large fragments too weakly, to the slab and to each other. A star marks what is adsorbed. Energies are electronic, with no zero-point energy unless they say so. PET-MAD ran with D3 dispersion. The slab is Ti32Si64, with its lowest 40 atoms held, in a cell of 1.82 nm² by 27.5 Å, with a dipole correction. Its k-mesh is 2×2 shifted for structures and 2×2 shifted for energies, which are extrapolated from a Gaussian smearing of 0.2 eV. Each energy had a search for lower electronic states. rev-vdW-DF2's also tested for a magnet, and the other methods have spin only where it found one. In a bond or a structure the slab's atoms are marked (s) and the layer's (l), and z is from the slab's highest atom under the layer alone. Atoms count as bonded within 1.22 times the sum of their covalent radii plus 0.1 Å, and hollows of different stacking aren't told apart. Wavenumbers are with the slab held still, so by the reduced mass the stretch of a bond to one of its atoms is too low, by up to about half where that atom is much the lighter. The layer is held still too, so the stretch of a heavy atom's bond to one of its light atoms can be several times too low. The layer's copies are spectators, and whatever the equation names is added to them. Every structure has that same count, which stay whole on the slab but are arranged anew, and its energy is taken against the layer alone, as its own search arranged it, which needn't be the lowest way. What is added can squeeze the spectators into the rest of a small cell, which can cost more than on a wide face at this coverage. Only a metal atom that is added, bare or in a complex, may bond to spectators, and not if one of its ligands is their like. Any other bond to one counts as another species, and so as another step. Whether such a layer would form, or last at a process's temperature, isn't tested here.", "the_layer_alone_in_rev-vdW-DF2": {"copies_by_their_bonds": {"no bond to the slab": 3}}, "known_errors": ["Against 9 binding energies of H, O and small molecules on Ru, Rh and Ir, derived from measurements, the mean absolute error was 0.33 eV (29% of the mean size) in rev-vdW-DF2, 0.49 (43%) in r²SCAN+rVV10, 0.33 (29%) in optB88-vdW and 0.29 (25%) in RPBE. In rev-vdW-DF2, all of them were too strong. RPBE's error is mostly that of NH₃ and two alkanes, which it binds too weakly or not at all. In rev-vdW-DF2, 7 differences between them of over 0.2 eV (0.61 on average) were 25% off, and 100% had the right sign. So rev-vdW-DF2 missed our pass mark (0.2 eV and 25%, with differences under 50% off and 85% right in sign). Trends between faces are barely tested. No measured case had a halogen, a precursor or a large ligand, or was on Mo or a compound.", "That check is of clean faces. Among spectators only two values were checked, water's binding among O on Ru and CO's barrier to burning among O on Rh (with 0.44 of a layer, against the measured 0.5), and the mean absolute error was 0.18 eV (20% of the mean size) in rev-vdW-DF2, 0.33 (37%) in r²SCAN+rVV10, 0.18 (21%) in optB88-vdW and 0.27 (30%) in RPBE. These are too few for a pass.", "A lower arrangement may exist. A fragment that is no step's reactant has seldom had such a start.", "Of 161 random states and tops on covered faces, a search twice as long from another seed found one lower by over 0.1 eV for 29 (18%), by 1.12 eV at most, and only a higher one for 25. It found one for 1 of the 2 that had none.", "In 14 random cases with no spin in the narrower cells, VASP's r²SCAN+rVV10 gave the saddles' heights over their two ends within 0.008 eV of this program's on average (1.0% of their mean size), and 0.04 eV at worst."], "search": "The learned potential PET-MAD relaxed 56 starts, and then 32 changes to the lowest. The starts brought the free molecule down onto the layer or into a hole in it, or took its poses from the clean face, so a lower form may lie behind a barrier. Another learned potential relaxed the lowest again. DFT relaxed 4 of the proposed structures.", "reaction": "Si2Cl6(g) → Si2Cl6*", "its_energy_eV": {"covered": {"rev-vdW-DF2": -0.72, "r²SCAN+rVV10": -0.67, "optB88-vdW": -0.99, "RPBE": 0.46, "range": "1.45 eV, 204% of their mean size (0.32 eV without RPBE)", "signs": "differ, but only by RPBE's"}, "clean": {"rev-vdW-DF2": -0.49, "r²SCAN+rVV10": -0.5, "optB88-vdW": -0.65, "RPBE": 0.38}}, "rise_from_the_clean_face_eV": {"rev-vdW-DF2": -0.23, "r²SCAN+rVV10": -0.18, "optB88-vdW": -0.35, "RPBE": 0.08, "range": "0.43 eV, 205% of their mean size (0.17 eV without RPBE)", "signs": "differ, but only by RPBE's"}, "in_rev-vdW-DF2": {"bonded": "it lies clear of the slab", "bonded_on_the_clean_face": "no bond to the slab", "bonds_to_the_slab_Å": "none, and the nearest contact is 3.70 Å", "own_bonds_Å": {"Cl1–Si2": 2.05, "Si2–Cl3": 2.05, "Si2–Cl4": 2.05, "Si2–Si5": 2.37, "Si5–Cl6": 2.05, "Si5–Cl7": 2.05, "Si5–Cl8": 2.05}, "bader_charge_e": -0.08, "bader_charges_e": {"Cl1": -0.73, "Si2": 2.14, "Cl3": -0.71, "Cl4": -0.73, "Si5": 2.14, "Cl6": -0.74, "Cl7": -0.73, "Cl8": -0.71}, "work_function_eV": {"the_layer_alone": 4.35, "with_it": 4.36}, "wavenumbers_cm-1": "17 19 22 28 30 35 39 78 83 113 118 130 161 166 194 197 226 324 430 554 559 562 575 580", "to_the_nearest_spectators_Å": ["Cl7–H(l) 2.99", "Cl4–H(l) 3.06", "Cl1–H(l) 3.06"], "structure_Å": "Cl1 0.00 0.00 2.86; Si2 -1.46 -1.00 3.91; Cl3 -1.55 -0.23 5.80; Cl4 -3.27 -0.69 2.97; Si5 -0.98 -3.31 4.01; Cl6 -2.39 -4.38 2.96; Cl7 0.87 -3.68 3.20; Cl8 -0.99 -3.94 5.96; H(l) 2.36 -6.28 3.32; H(l) -6.15 -1.72 2.81; H(l) 2.26 2.02 3.29"}, "notes": ["Some of the clean face's values are from a cell of another width."], "run_times": ["a search for a fragment's layers with the learned potential PET-MAD (192 atoms): 5,663 s on 16 vCPUs (AMD EPYC).", "anneals by molecular dynamics, and relaxations with a learned potential, and not DFT (132 atoms): 143 s on one shared H100.", "relaxations with a learned potential, and not DFT, 2 runs (132 to 140 atoms): 2 to 3 s each on one shared H100.", "rev-vdW-DF2 relaxation of a slab in our DFT code, 8 runs (132 to 140 atoms): 192 to 774 s each on 16 vCPUs (AMD EPYC, Intel Xeon).", "rev-vdW-DF2 single point on a slab in our DFT code, with a search for lower electronic states, 4 runs (132 to 140 atoms): 64 to 647 s each on 16 vCPUs (AMD EPYC, Intel Xeon).", "a search for a fragment's poses with the learned potential PET-MAD (104 atoms): 553 s on 16 vCPUs (Intel Xeon).", "a search for a fragment's poses among spectators with the learned potential PET-MAD (140 atoms): 569 s on 16 vCPUs (AMD EPYC).", "r²SCAN+rVV10 single point on a slab in our DFT code, with a search for lower electronic states, 2 runs (132 to 140 atoms): 119 to 152 s each on 16 vCPUs (AMD EPYC).", "optB88-vdW single point on a slab in our DFT code, with a search for lower electronic states, 2 runs (132 to 140 atoms): 77 to 104 s each on 16 vCPUs (AMD EPYC, Intel Xeon).", "RPBE single point on a slab in our DFT code, with a search for lower electronic states, 2 runs (132 to 140 atoms): 34 to 37 s each on 16 vCPUs (AMD EPYC).", "rev-vdW-DF2 force constants of an adsorbate by finite differences in our DFT code, 2 runs (140 atoms): 493 to 2,030 s each on 16 vCPUs (AMD EPYC, Intel Xeon)."]}